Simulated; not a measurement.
{"formula": "PaHfMoO6", "space_group": "P-31c", "property": "magnetic ordering temperature, exchange couplings and magnons", "method": {"name": "r²SCAN+U (U = 2.7 eV on Mo) fit to collinear orders' energies, with a classical Monte Carlo", "program": "Our DFT code and UppASD 6.0.2", "known_error": "On oxides and fluorides with a U it was mostly too low, and came within a quarter of the measured ordering temperature for 7 of 9 in our first test but only 1 of 11 in a second, where it gave 0.1 to 2 times the measured one, and it was far too high for a ferromagnetic iodide."}, "notes": ["These values belong to the calculated collinear order, which may well not be the real one, and another order would have others.", "The couplings are from the energies of collinear orders, with the relaxed crystal held. 11 runs were made, in cells of up to 36 atoms. The k-meshes have 24 to 48 points.", "The magnons are from linear spin-wave theory without anisotropy.", "The Curie–Weiss temperature is much rougher than an ordering temperature, and can have the wrong sign where couplings compete.", "A coupling's neighbours are the number of such pairs that an atom of its first site has, on average.", "With the same couplings, quantum spins S would have mean-field and Curie–Weiss temperatures (S + 1)/S times as large as these classical ones.", "With a U the couplings and magnons may still be too strong. Classical spins order too low, which can hide that in the temperature.", "The values leave out spin–orbit coupling.", "The remaining notes are on the crystal's structure and ground state.", "Few compounds of Pa have been made, so a missing competing phase is likelier than usual.", "In r²SCAN+U, our DFT code puts Mo₂O₃, of which our lists have no measured sample, 0.2 eV per Mo below a mixture of Mo and MoO₂, with the metal at its fitted energy. VASP, whose U acts on other orbitals, puts it 0.1 eV above. So the energy of a reaction in which trivalent Mo changes its valence is unsure by a few tenths of an eV per Mo, which can bear on the energy above the hull.", "The gap in r²SCAN+U may be too narrow, but a U on Mo or W can also open a gap in a crystal that is really a metal.", "r²SCAN+U can choose the wrong magnetic order, or give one to a crystal that really has none."], "values": {"neel_temperature_K": 3.3, "mean_field_temperature_K": 9.9, "curie_weiss_temperature_K": -3.4, "model_keeps_the_order": true, "magnon_bandwidth_meV": 2.0, "fastest_magnon_speed_km_per_s": 0.75, "slowest_magnon_speed_km_per_s": 0.22, "mean_spins_with_what_they_induce_μB": {"Mo": 3.0}, "chief_couplings": [{"pair": "Mo–Mo", "distance_Å": 4.36, "neighbours": 2, "spins": "opposed", "J_meV": -1.19}, {"pair": "Mo–Mo", "distance_Å": 5.59, "neighbours": 6, "spins": "parallel", "J_meV": 0.14}, {"pair": "Mo–Mo", "distance_Å": 7.09, "neighbours": 6, "spins": "opposed", "J_meV": 0.11}, {"pair": "Mo–Mo", "distance_Å": 8.72, "neighbours": 2, "spins": "parallel", "J_meV": 0.0}]}, "structure": {"cell": {"a": 5.593, "c": 8.717}, "sites": [["Pa", "2c", "1/3", "2/3", 0.25], ["Hf", "2d", "2/3", "1/3", 0.25], ["Mo", "2b", 0, 0, 0], ["O", "12i", 0.0134, 0.3424, 0.6291]], "relaxed_in": "r²SCAN+U (U = 2.7 eV on Mo)", "starting_structure": "a calculated one from the Alexandria database"}, "ground_state": {"method": "r²SCAN+U", "program": "our DFT code", "energy_above_hull_meV_per_atom": 165, "magnetic_order": "antiferromagnetic"}, "notes_on_the_results": {"notes": ["They are fitted to E = −Σ J e·e over pairs of unit vectors, so a positive J favours parallel spins. There are 4 couplings, out to 8.7 Å, which take in those of longer bonds. The fit has no separate term for one bond within that reach, at 7.09 Å, so its coupling is either missing or taken in by others. The fit misses the energies by 0.00 meV per spin, where those energies span 2.7 meV per spin.", "All of one atom's couplings add up to: Mo +2.55 meV. In such a sum each counts as positive where it favours this order. In the model, parallel spins lie 1.7 meV per spin above this order, with the structure held.", "In the model this order is stable against every small turn, so no spiral, canting or other order lies lower."]}, "run_times": {"this_property": ["Our DFT code, r²SCAN+U single point, 2 runs (18 atoms, 48 k-points, spin-polarised): 41 to 42 s each on 4 vCPUs (Intel Xeon).", "Our DFT code, r²SCAN+U single point, 9 runs (36 atoms, spin-polarised): from 22 s (32 k-points) to 97 s (24 k-points) on 16 vCPUs, summing to 7.9 min.", "UppASD, classical Heisenberg Monte Carlo temperature scan with the model's ground state and spin waves (2 spins and 16 couplings per cell, supercells of some thousands of spins): 26 s on 16 vCPUs (AMD EPYC).", "Together these used 2.3 vCPU-hours."]}}